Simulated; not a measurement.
{"formula": "ZrTaTe4", "space_group": "P-3m1", "property": "electric field gradients and quadrupole couplings", "method": {"name": "r²SCAN+rVV10", "program": "dft", "known_error": "In our tests on 74 crystals, 83 quadrupole couplings of various elements lay typically 10% from the measured ones, and within 25% four times in five, though small ones can be far off."}, "notes": ["The gradients are for atoms at rest. Vzz is the tensor's principal value of largest size. A coupling is the size of eQVzz/h, for the isotope's tabulated quadrupole moment Q (Stone, IAEA, INDC(NDS)-0833, 2021). A site's number counts its element's sites in the structure's order.", "Spin–orbit coupling is left out, which can move the gradients at and beside Ta and Te. In our tests it moved some heavy elements' by next to nothing, and Bi's in Bi₂Se₃ by over half."], "caution": "Some of these results are doubtful; see the notes after them.", "values": {"sites": {"Zr": {"Vzz_1e21_V_per_m2": -4.98, "asymmetry": 0.0, "isotope": "91Zr", "quadrupole_coupling_size_MHz": 21.2, "highest_NQR_line_MHz": 6.36}, "Ta": {"Vzz_1e21_V_per_m2": -20.1, "asymmetry": 0.0, "Vzz_axis": "along c", "isotope": "181Ta", "quadrupole_coupling_size_MHz": 1541, "highest_NQR_line_MHz": 330}, "Te1": {"Vzz_1e21_V_per_m2": -2.4, "asymmetry": 0.0}, "Te2": {"Vzz_1e21_V_per_m2": -10.3, "asymmetry": 0.0}}}, "structure": {"cell": {"a": 3.831, "c": 13.618}, "sites": [["Zr", "1a", 0, 0, 0], ["Ta", "1b", 0, 0, 0.5], ["Te", "2d", "1/3", "2/3", 0.1355], ["Te", "2d", "1/3", "2/3", 0.6277]], "relaxed_in": "r²SCAN+rVV10", "starting_structure": "a calculated one from the Materials Project"}, "ground_state": {"method": "r²SCAN+rVV10", "program": "dft", "energy_above_hull_meV_per_atom": 43, "magnetic_order": "none"}, "notes_on_the_results": {"notes": ["By Löwdin's projections, Ta's d orbitals hold 4.00 electrons, and dxy + dx²−y² − (dxz + dyz)/2 − dz² is −0.16, with z along the axis of Vzz. These counts move charge from anions to cations, so they compare only between sites with like neighbours, and to about 0.03 electron. A positive imbalance makes Vzz more positive, but uneven p orbitals, which aren't counted, often outweigh it.", "At Zr, Te1 and Te2, a coarser mesh of k-points may change the gradient by up to a quarter, or by 0.04 × 10²¹ V/m² where it is small."]}, "run_times": {"this_property": ["r²SCAN+rVV10 single point with electric field gradients, 2 runs (6 atoms): 5 s (1,445 k-points) and 14 s (2,646 k-points) on 16 vCPUs.", "r²SCAN+rVV10 single point (6 atoms, 676 k-points): 14 s on 4 vCPUs (AMD EPYC).", "Together these used 6.0 vCPU-minutes."]}}